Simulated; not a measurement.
{"formula": "C22H32S4", "space_group": "P-1", "property": "band gap", "method": {"name": "HSE06, without phonons or spin–orbit coupling, but for the values that name the coupling", "program": "dft", "known_error": ""}, "notes": ["HSE06's band edges were sought on its k-mesh, at points where the ground state's bands lie at or near their edges, and where its own levels pointed to a narrower gap. So a place that symmetry doesn't fix is usually taken from those bands, and is only rough.", "Coordinates of k are in the reciprocal axes of the conventional cell."], "values": {"band_gap_eV": 2.56, "gap_type": "indirect", "valence_top_at": "zone-boundary point k = (0, 0, 0.5)", "conduction_bottom_at": "zone-boundary point k = (0.5, 0, 0)", "least_direct_gap_eV": 2.7, "least_direct_gap_at": "near k = (−0.06, 0.21, 0.24)", "band_gap_with_spin_orbit_eV": 2.56}, "structure": {"cell": {"a": 5.965, "b": 6.225, "c": 14.452, "alpha": 93.24, "beta": 91.42, "gamma": 108.83}, "sites": [["C", "2i", 0.0223, 0.3506, 0.3697], ["C", "2i", 0.0602, 0.3418, 0.6951], ["C", "2i", 0.0938, 0.5775, 0.3677], ["C", "2i", 0.1926, 0.7655, 0.6915], ["C", "2i", 0.1994, 0.6129, 0.8925], ["C", "2i", 0.2719, 0.5634, 0.7211], ["C", "2i", 0.2734, 0.1297, 0.0764], ["C", "2i", 0.3771, 0.5891, 0.8213], ["C", "2i", 0.4039, 0.4925, 0.4726], ["C", "2i", 0.3995, 0.1974, 0.1717], ["C", "2i", 0.4472, 0.3779, 0.838], ["H", "2i", 0.0362, 0.7332, 0.2445], ["H", "2i", 0.0297, 0.4756, 0.8818], ["H", "2i", 0.1215, 0.2109, 0.6609], ["H", "2i", 0.1484, 0.8603, 0.7507], ["H", "2i", 0.1144, 0.9813, 0.0797], ["H", "2i", 0.1647, 0.7743, 0.8893], ["H", "2i", 0.2168, 0.265, 0.0492], ["H", "2i", 0.3314, 0.8883, 0.6556], ["H", "2i", 0.2661, 0.6068, 0.963], ["H", "2i", 0.2912, 0.2251, 0.8367], ["H", "2i", 0.2758, 0.2262, 0.2221], ["H", "2i", 0.3854, 0.084, 0.0255], ["H", "2i", 0.4141, 0.5567, 0.676], ["H", "2i", 0.4363, 0.6489, 0.2157], ["H", "2i", 0.4489, 0.0535, 0.1948], ["H", "2i", 0.4609, 0.6061, 0.0944], ["S", "2i", 0.1901, 0.2295, 0.4363], ["S", "2i", 0.3502, 0.7343, 0.4323]], "relaxed_in": "r²SCAN+rVV10", "starting_structure": "a measured one from the Crystallography Open Database"}, "ground_state": {"method": "r²SCAN+rVV10", "program": "dft", "energy_above_hull_meV_per_atom": 104, "band_gap_eV": 1.76, "magnetic_order": "none"}, "notes_on_the_results": {"notes": ["Spin–orbit coupling doesn't change the gap in r²SCAN on this structure, and so is taken not to change HSE06's.", "The remaining notes are on the crystal's structure and ground state.", "Its volume ends 7% smaller than in the measured structure from which it began. The calculation leaves out thermal and zero-point expansion."]}, "run_times": {"this_property": ["HSE06 single point with band energies (58 atoms, 24 k-points, bands at 6 k-points): 46 s on 32 vCPUs (Intel Xeon).", "r²SCAN single point, 2 runs (58 atoms): 8 s (24 k-points) and 29 s (96 k-points) on 16 vCPUs (Intel Xeon).", "r²SCAN single point with band energies, 3 runs (58 atoms, 24 k-points): from 16 s (bands at 30 k-points) to 29 s (bands at 82 k-points) on 16 vCPUs (Intel Xeon), summing to 63 s.", "r²SCAN+SOC single point with band energies (58 atoms, 24 k-points, with a search for the band edges over many further k-points): 46 s on 16 vCPUs (Intel Xeon).", "Together these used 63 vCPU-minutes.", "Of these, the runs added for a study of the band edges with spin–orbit coupling (methods run: r²SCAN, r²SCAN+SOC) used 39 vCPU-minutes.", "A calculation may also rest on runs that weren't added for it."]}}